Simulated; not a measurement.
{"formula": "Y2Ag5F12", "space_group": "C2/m", "property": "magnetic ground state among collinear orders", "method": {"name": "r²SCAN", "program": "dft", "known_error": "On insulators without a U in our tests, it told rightly whether a magnet has a net moment or is an antiferromagnet in 124 of 135, missed measured ordered moments by 0.4 μB on average, and gave an order to 9 of 22 that really have none. Its competing phases and elements may have used any of our builds. Put on one zero, their energies agreed within 0.13 meV per atom in nine of ten, but about one magnetic run in fifty ended in another state."}, "notes": ["The moments are spins alone, and a site's is that within a sphere whose radius is about 0.4 of its atom's shortest bond.", "A label such as Ag1 counts that element's sites, in the structure's order."], "caution": "Some of these results are doubtful; see the notes after them.", "values": {"magnetic_order": "antiferromagnetic", "kind_of_order_is_decided_in_this_method": true, "net_moment_μB_per_formula_unit": 0.0, "site_moments_μB": {"Ag1": [0.44, -0.44], "F3": [0.09, -0.09]}, "list_of_orders": [{"order": "the ground state's order (spins opposed in half of the Ag1–Ag1 pairs at 6.21 Å and none at 8.34 Å)", "energy_meV_per_magnetic_atom": -6.8}, {"order": "spins opposed in half of the Ag1–Ag1 pairs at 6.21 Å and all at 8.34 Å", "energy_meV_per_magnetic_atom": -6.8}, {"order": "spins opposed in none of the Ag1–Ag1 pairs at 6.21 Å and all at 8.34 Å", "energy_meV_per_magnetic_atom": -0.1}, {"order": "parallel spins", "energy_meV_per_magnetic_atom": 0}, {"order": "spins opposed in all of the Ag1–Ag1 pairs at 6.21 Å and all at 8.34 Å", "energy_meV_per_magnetic_atom": 1.6}]}, "structure": {"cell": {"a": 10.252, "b": 6.998, "c": 8.342, "beta": 89.07}, "sites": [["Ag", "2a", 0, 0, 0], ["Ag", "4i", 0.2629, 0, 0.8428], ["Ag", "4i", 0.2975, 0, 0.1685], ["Y", "4h", 0, 0.2449, 0.5], ["F", "4i", 0.105, 0, 0.3979], ["F", "4i", 0.4021, 0, 0.6023], ["F", "8j", 0.126, 0.2191, 0.0837], ["F", "8j", 0.1352, 0.2292, 0.6928]], "relaxed_in": "r²SCAN", "starting_structure": "a calculated one from the Alexandria database"}, "ground_state": {"method": "r²SCAN", "program": "dft", "energy_above_hull_meV_per_atom": 125}, "notes_on_the_results": {"notes": ["By their coarse meshes of k-points, the list's energies can be several meV off.", "Spins are opposed in half of the Ag1–Ag1 pairs at 6.21 Å and in all at 7.00 Å. The spins form alternating (110) layers, 5.8 Å apart.", "This is the lowest state found from 11 collinear starts. The list's distances and energies, per magnetic atom, are from rougher runs with fewer k-points, on the structure relaxed from parallel spins. With the full k-points, and relaxed only where that promised a gain, this state lies 6.8 meV per magnetic atom below parallel spins. Relaxing this order promised next to no gain, so its structure is the one to which the parallel start relaxed. The list leaves out further states, from +1.7 up. The atoms that count as magnetic here are 1/5 of the Ag.", "Without a U, the gap in r²SCAN of a compound with moments on an open d shell can be several times too narrow."]}}